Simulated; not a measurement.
{"formula": "CsInTe2", "space_group": "C2/c", "property": "relaxed structure and ground state", "method": {"name": "optB88-vdW", "program": "VASP 6.6.1", "in_general": "The crystal is relaxed with density functional theory in VASP, a plane-wave PAW code, using optB88-vdW, a nonlocal van der Waals functional, with spin. DFT starts from a learned potential's guess (PET-MAD or PET-OMat) where that lies near the starting structure, and from the starting structure too where the guess goes far. A few collinear magnetic orders are tried wherever a moment survives, and the relaxation keeps the starting symmetry unless such an order lowers it. All this is at 0 K, for perfectly ordered crystals, without zero-point energy, spin–orbit coupling or a Hubbard U. VASP gives the energies, forces and stresses, and our own optimiser moves the atoms and the cell, with the stress corrected for the finite cutoff.", "caveats": ["Spin–orbit coupling, which is left out, may narrow this gap. In our tests on 257 tellurides, pooled over methods from PBE and r²SCAN to hybrids and G₀W₀, it took 0.2 eV off the gap in the median, and up to 0.6."]}, "structure": {"cell": {"a": 12.461, "b": 12.461, "c": 18.278, "beta": 99.74}, "sites": [["Cs", "8f", 0.0343, 0.1863, 0.3979], ["Cs", "8f", 0.2168, 0.4356, 0.1136], ["In", "8f", 0.1028, 0.187, 0.6639], ["In", "8f", 0.1468, 0.4375, 0.8331], ["Te", "4e", 0, 0.418, 0.25], ["Te", "4e", 0, 0.956, 0.25], ["Te", "8f", 0.0487, 0.3125, 0.9323], ["Te", "8f", 0.2033, 0.0594, 0.566], ["Te", "8f", 0.2316, 0.1876, 0.2523]], "relaxed_in": "optB88-vdW", "starting_structure": "a measured one from the Crystallography Open Database", "before_relaxation": {"space_group": "C2/c", "cell": {"a": 12.355, "b": 12.362, "c": 18.105, "beta": 99.89}, "sites": [["Cs", "8f", 0.0361, 0.1874, 0.3966], ["Cs", "8f", 0.2154, 0.4372, 0.1108], ["In", "8f", 0.1031, 0.1877, 0.6654], ["In", "8f", 0.1458, 0.4369, 0.8336], ["Te", "4e", 0, 0.4222, 0.25], ["Te", "4e", 0, 0.9527, 0.25], ["Te", "8f", 0.0461, 0.3127, 0.9304], ["Te", "8f", 0.2049, 0.0614, 0.5698], ["Te", "8f", 0.235, 0.1878, 0.2507]]}}, "values": {"volume_Å3_per_atom": 43.71, "density_g_per_cm3": 4.78, "formation_energy_eV_per_atom": -0.772, "band_gap_eV": 1.3, "least_direct_gap_eV": 1.3, "magnetic_order": "none"}, "measured": ["Measured at an unlisted temperature: a = 12.355 Å, b = 12.362 Å, c = 18.105 Å and β = 99.89° (Lin et al., Inorganic Chemistry, 2013; COD 4336326). The relaxed volume is 2.7% larger. In the measured cell, the relaxed fractional coordinates put every atom within 0.08 Å of its measured place."], "notes_on_the_results": {"notes": ["Relaxed CsInTe₂: space group C2/c, 32 atoms in the primitive cell, 43.71 Å³ per atom, 4.78 g/cm³", "Neighbours: Cs1 has 8 Te at 3.77 to 4.52 Å and 2 Cs at 4.39 and 4.43 Å. Cs2 has 8 Te at 3.91 to 4.53 Å, 2 Cs at 4.39 and 4.43 Å and 2 In at 4.53 and 4.56 Å. In1 and In2 have 4 Te at 2.82 to 2.84 Å [InTe₄ tetrahedron, angles 101 to 114°]. Te1, Te2 and Te5 have 2 In at 2.82 Å (101 to 102° apart) and 4 Cs at 3.92 to 3.98 Å. Te3 and Te4 have 2 In at 2.82 to 2.84 Å (102 to 103° apart) and 4 Cs (2 at 3.77 to 3.92 and 2 at 4.39 to 4.53 Å).", "Formation energy: −0.772 eV per atom, from bcc Cs (space group Im-3m), tetragonal In (space group I4/mmm) and trigonal Te (space group P3_121).", "Magnetism: no moments survive from a start with parallel spins.", "Band gap (optB88-vdW): 1.30 eV, direct, at Γ. Spin–orbit coupling, which is left out, may narrow this gap. In our tests on 257 tellurides, pooled over methods from PBE and r²SCAN to hybrids and G₀W₀, it took 0.2 eV off the gap in the median, and up to 0.6."]}, "run_times": {"this_calculation": ["The learned potential PET-MAD, first guess at the structure, which DFT may not use (32 atoms): 13 s on 4 vCPUs (AMD EPYC).", "VASP, optB88-vdW single point (32 atoms, 4 k-points, spin-polarised, light settings): 5.8 min on 32 vCPUs (Intel Xeon).", "The learned potential PET-OMat, finite-difference Hessian to precondition DFT's relaxation, 2 runs (32 atoms): 10 to 11 s each on 4 vCPUs (Intel Xeon).", "VASP, optB88-vdW relaxation, 2 runs (32 atoms): 14 min (4 k-points, 4 steps) and 24 min (18 k-points, 3 steps) on 32 vCPUs (AMD EPYC).", "VASP, optB88-vdW single point with band energies (32 atoms, 9 k-points, bands at 84 k-points): 50 min on 32 vCPUs (AMD EPYC).", "Together these used 50 vCPU-hours."]}}